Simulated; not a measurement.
{"material": "ZrCr₂ on GaN(0001)", "family": "contacts to nitride semiconductors", "design": {"semiconductor": "GaN", "face": "(0001)", "contact": "ZrCr2"}, "name": "ZrCr₂ on GaN(0001)", "semiconductor": "GaN", "semiconductor_face": "(0001)", "contact": "ZrCr2", "contact_structure": "relaxed from COD 1524738", "contact_space_group": "Fd-3m", "spin": "none, so any magnetic order is left out", "terminating_element": null, "segregated_element": null, "method": "Periodic cells of alternating semiconductor and contact, each with two interfaces and its own orientation of the contact, which takes the strain. The learned potential PET-MAD chose each cell's endings and arrangement. Our DFT code then relaxed all but the semiconductor's middle in r²SCAN (PAW, 480 eV). A barrier joins r²SCAN's Fermi level to the bulk's HSE06 band edges through the electrostatic potential in that middle, with spin–orbit coupling in the valence edge. It is the named face's, and the interface energy is the mean of that face's and the opposite one's. The interface energy is against the bulk semiconductor and the strained contact, whose strain energy is the learned potential's, at the chemical potentials given, which are in the middle of any range that is left free, and against the pure element for any added atoms. That with no reservoir has each cell at the potentials that favour it least, of those that the two crystals allow. A relaxation has settled once its forces are under 0.12 eV/Å and the next step promises under 0.03 eV, or once they are under 0.35 eV/Å and two steps have gained under 0.03 eV.", "check_against_measurements": {"summary": "This method failed its comparison with measurements on such contacts. Against published electron barriers of 13 contacts on GaN and AlN, it was 1.16 eV off (root mean square), though studies of n-type and p-type layers differ by more than that among themselves. Within one study, the difference between two contacts was 1.00 eV off, which is worse than the 0.42 eV of predicting none. AlGaN₂, BN, most compounds and interface energies are unchecked. That comparison came before the search was made to favour stoichiometric faces, and a rerun of most of its cases was still worse than predicting none. The calculated gaps of GaN and AlN are 3.15 and 5.61 eV, against a measured 3.43 (Liu et al., MRS Proceedings) and 6.02 (Physical Review B 82, 075208, 2010). So these values are this method's, and aren't known to be a real contact's.", "properties": {}}, "notes": ["on this polar face the barrier is rough, as the potential's slope in the semiconductor's middle is followed in a straight line to the face", "every interface is clean and at 0 K; the search lets the outer 3 to 4 Å of each crystal mix, which for a reactive metal can take up most or all of the contact, as that may be only 11 Å thick", "the search is short and can miss the lowest arrangement, and the barriers have no image lowering or band bending", "the k-mesh is shifted to leave out the zone's centre, so states at a band's very edge aren't sampled; a negative barrier means that the Fermi level lies in the band, and its size is rough", "VASP supplied the band edges' small steps from the k-mesh to the true extrema, and the spin–orbit shift", "in choosing the cells, any more or less N than a stoichiometric face has was priced at whichever end of the semiconductor's range of chemical potentials favours it least", "the search could add or remove outer atoms, so the element that meets the contact needn't be the one that usually ends this face"], "caution": "Some of these results are doubtful; see the notes after them.", "electron_barrier_eV": 0.48, "hole_barrier_eV": 2.67, "hse06_band_gap_eV": 3.15, "interface_energy_J_per_m2": -0.57, "interface_energy_with_no_reservoir_J_per_m2": 0.28, "values_are": "means over the cells", "cells_without_a_result": 0, "barrier_standard_error_eV": 0.27, "barrier_standard_error_is": "from the 0.27 eV by which such a contact's cells usually scatter", "chemical_potentials_against_the_elements_eV": {"Ga": -0.65, "N": -0.65, "Zr": 0.0, "Cr": 0.0}, "cells": [{"contact_face": "(111)", "contact_strains_percent": [-3.1, -3.1], "area_angstrom2": 61.6, "formula": "Cr38Ga54N64Zr24", "electron_barrier_eV": 0.48, "hole_barrier_eV": 2.67, "interface_energy_J_per_m2": -0.57, "rough_electron_barrier_at_the_opposite_face_eV": 1.22, "k_mesh": [4, 4, 1], "largest_force_eV_per_angstrom": 0.115, "relaxation_settled": true, "thickest_mixed_layer_angstrom": 1.9, "contact_atoms": 62, "contact_atoms_over_3.6_angstrom_from_the_semiconductors": 35, "structure_from_the_learned_potential": {"lattice_angstrom": [[-1.594, 8.284, 0.0], [-6.377, -5.523, 0.0], [-2.132, -3.284, 36.479]], "species": ["Cr", "Cr", "Cr", "Cr", "Cr", "Cr", "Cr", "Cr", "Cr", "Zr", "Cr", "Zr", "Zr", "Cr", "Cr", "Zr", "Zr", "N", "N", "N", "N", "N", "N", "Zr", "N", "Ga", "Ga", "Ga", "Ga", "Ga", "N", "N", "N", "N", "N", "N", "N", "Ga", "Ga", "Ga", "Ga", "Ga", "Ga", "Ga", "N", "N", "N", "N", "N", "N", "N", "Ga", "Ga", "Ga", "Ga", "Ga", "Ga", "Ga", "N", "N", "N", "N", "N", "N", "N", "Ga", "Ga", "Ga", "Ga", "Ga", "Ga", "Ga", "N", "N", "N", "N", "N", "N", "N", "Ga", "Ga", "Ga", "Ga", "Ga", "Ga", "Ga", "N", "N", "N", "N", "N", "N", "N", "Ga", "Ga", "Ga", "Ga", "Ga", "Ga", "Ga", "N", "N", "N", "N", "N", "N", "N", "Ga", "Ga", "Ga", "Ga", "Ga", "Ga", "Ga", "Ga", "N", "Ga", "N", "N", "N", "Ga", "N", "N", "N", "Ga", "Ga", "Ga", "Ga", "N", "N", "N", "N", "Zr", "N", "Zr", "Zr", "N", "Cr", "Cr", "Zr", "Zr", "Zr", "N", "N", "Cr", "Cr", "Cr", "Cr", "Cr", "Cr", "Cr", "Cr", "Cr", "Zr", "Zr", "Zr", "Cr", "Cr", "Cr", "Zr", "Zr", "Zr", "Cr", "Cr", "Cr", "Cr", "Cr", "Cr", "Cr", "Cr", "Cr", "Zr", "Zr", "Zr", "Cr", "Cr", "Cr", "Zr", "Zr", "Zr"], "cartesian_positions_angstrom": [[-3.557, 1.511, -14.848], [-2.683, 3.871, -14.815], [-5.93, 1.081, -14.75], [-4.337, 5.675, -14.734], [-4.317, -0.747, -14.726], [-1.946, 6.231, -14.7], [-1.054, 2.033, -14.66], [-7.552, 2.919, -14.528], [-5.049, -3.072, -14.499], [-5.031, 3.055, -13.021], [-2.245, 2.61, -12.987], [-2.319, -0.142, -12.946], [-6.448, -0.881, -12.867], [-7.577, 1.611, -12.678], [-3.999, -2.372, -12.656], [-3.01, 5.176, -12.354], [-6.28, -3.826, -11.536], [-1.514, 3.129, -11.207], [-1.647, 7.975, -10.95], [-4.65, -2.629, -10.893], [-3.082, -0.068, -10.8], [-4.923, 2.838, -10.781], [-6.319, 0.018, -10.761], [-3.112, 1.945, -10.301], [-3.167, 5.442, -10.316], [-4.73, -0.872, -10.075], [-6.39, 1.813, -10.039], [-4.871, 4.62, -9.955], [-1.571, -0.968, -9.942], [-1.443, 4.641, -9.922], [-3.185, 1.861, -8.161], [-4.762, -0.91, -8.144], [-6.386, 1.834, -8.121], [-6.389, -3.689, -8.186], [-4.826, 4.599, -8.053], [-1.579, -0.903, -8.047], [-1.547, 4.574, -8.039], [-3.188, 5.511, -7.451], [-4.862, -2.775, -7.48], [-6.364, -5.454, -7.466], [-3.184, 0.011, -7.449], [-4.79, 2.757, -7.446], [-1.532, 2.71, -7.454], [-6.344, 0.006, -7.424], [-4.79, -2.752, -5.52], [-6.367, 0.003, -5.5], [-3.189, 0.004, -5.515], [-4.784, 2.757, -5.513], [0.009, 0.001, -5.512], [-1.597, 2.755, -5.509], [-3.187, 5.519, -5.51], [-6.374, -3.681, -4.862], [-1.594, 4.596, -4.866], [-4.776, -0.924, -4.858], [-6.379, 1.845, -4.857], [-1.585, -0.919, -4.87], [-3.187, 1.843, -4.862], [-4.79, 4.609, -4.871], [-6.377, -3.682, -2.917], [-1.594, 4.602, -2.917], [-4.783, -0.92, -2.917], [-6.377, 1.841, -2.917], [-1.594, -0.92, -2.917], [-3.188, 1.841, -2.917], [-4.783, 4.602, -2.917], [-4.783, -2.761, -2.277], [-6.377, 0.0, -2.277], [-3.188, 0.0, -2.277], [-4.783, 2.761, -2.277], [0.0, 0.0, -2.277], [-1.594, 2.761, -2.277], [-3.188, 5.522, -2.277], [-4.783, -2.761, -0.32], [-6.377, 0.0, -0.32], [-3.188, 0.0, -0.32], [-4.783, 2.761, -0.32], [0.0, 0.0, -0.32], [-1.594, 2.761, -0.32], [-3.188, 5.522, -0.32], [-6.377, -3.682, 0.32], [-1.594, 4.602, 0.32], [-4.783, -0.92, 0.32], [-6.377, 1.841, 0.32], [-1.594, -0.92, 0.32], [-3.188, 1.841, 0.32], [-4.783, 4.602, 0.32], [-6.377, -3.682, 2.277], [-1.594, 4.602, 2.277], [-4.783, -0.92, 2.277], [-6.377, 1.841, 2.277], [-1.594, -0.92, 2.277], [-3.188, 1.841, 2.277], [-4.783, 4.602, 2.277], [-4.783, -2.761, 2.917], [-6.377, 0.0, 2.917], [-3.188, 0.0, 2.917], [-4.783, 2.761, 2.917], [0.0, 0.0, 2.917], [-1.594, 2.761, 2.917], [-3.188, 5.522, 2.917], [-4.8, -2.773, 4.888], [-6.391, 0.023, 4.861], [-3.168, -0.008, 4.88], [-4.772, 2.779, 4.925], [0.007, -0.003, 4.857], [-1.611, 2.755, 4.903], [-3.186, 5.504, 4.912], [-6.402, -3.709, 5.49], [-1.566, 4.597, 5.523], [-4.799, -0.906, 5.414], [-6.383, 1.859, 5.501], [-1.555, -0.93, 5.484], [-3.196, 1.817, 5.526], [-4.799, 4.63, 5.539], [-6.22, 0.163, 8.209], [-4.82, -0.876, 7.327], [-3.16, -0.248, 7.993], [-6.465, -3.738, 7.447], [-1.488, -0.956, 7.441], [-6.379, 1.932, 7.451], [-5.042, -2.626, 8.003], [-1.513, 4.578, 7.514], [-3.23, 1.738, 7.575], [-4.846, 4.705, 7.615], [-1.639, 2.721, 8.086], [-3.082, 5.521, 8.071], [-4.798, 2.8, 8.075], [0.019, 0.003, 8.247], [-5.484, -2.323, 9.956], [-2.959, 5.336, 10.032], [-1.815, 2.722, 10.056], [-4.672, 2.909, 10.028], [-0.957, 4.67, 10.425], [-3.149, -0.844, 9.92], [-3.273, 1.221, 10.394], [-5.095, 5.078, 10.199], [-7.894, 2.78, 10.214], [-4.684, -1.053, 11.207], [-3.264, 3.698, 11.285], [-6.615, -3.665, 11.291], [-3.036, 7.031, 11.389], [-6.11, 2.081, 11.34], [-7.473, 0.48, 12.129], [-2.094, 0.83, 12.138], [-5.952, -0.378, 13.125], [-4.264, -2.148, 13.152], [-2.773, 2.396, 13.212], [-3.586, 0.1, 13.23], [-1.997, 4.694, 13.297], [-4.305, 4.288, 13.249], [-6.622, 3.854, 13.435], [-1.049, 0.529, 13.66], [-7.585, 1.589, 13.652], [-5.11, 1.937, 14.784], [-6.702, -2.609, 14.762], [-3.567, 6.557, 14.896], [-2.463, 1.05, 15.457], [-5.648, 4.716, 15.434], [-7.267, 0.108, 15.453], [-7.753, 2.9, 16.116], [-3.003, 3.791, 15.939], [-4.597, -0.796, 15.898], [-1.39, 1.995, 17.559], [-4.612, 5.624, 17.538], [-6.175, 1.023, 17.552], [-3.77, 1.492, 17.532], [-5.367, -3.082, 17.532], [-2.265, 6.107, 17.602], [-2.206, -0.353, 17.586], [-5.356, 3.301, 17.576], [-6.996, -1.219, 17.499], [-7.777, 2.863, 19.169], [-3.013, 3.809, 19.126], [-4.568, -0.793, 19.084], [-5.11, 1.948, 19.68], [-6.706, -2.628, 19.568], [-3.537, 6.565, 19.78], [-2.414, 1.056, 20.264], [-5.665, 4.736, 20.231], [-7.271, 0.093, 20.229]]}, "structure_relaxed_in_r2scan": {"lattice_angstrom": [[-1.594, 8.284, 0.0], [-6.377, -5.523, 0.0], [-2.062, -3.297, 36.473]], "species": ["Cr", "Cr", "Cr", "Cr", "Cr", "Cr", "Cr", "Cr", "Cr", "Zr", "Cr", "Zr", "Zr", "Cr", "Cr", "Zr", "Zr", "N", "N", "N", "N", "N", "N", "Zr", "N", "Ga", "Ga", "Ga", "Ga", "Ga", "N", "N", "N", "N", "N", "N", "N", "Ga", "Ga", "Ga", "Ga", "Ga", "Ga", "Ga", "N", "N", "N", "N", "N", "N", "N", "Ga", "Ga", "Ga", "Ga", "Ga", "Ga", "Ga", "N", "N", "N", "N", "N", "N", "N", "Ga", "Ga", "Ga", "Ga", "Ga", "Ga", "Ga", "N", "N", "N", "N", "N", "N", "N", "Ga", "Ga", "Ga", "Ga", "Ga", "Ga", "Ga", "N", "N", "N", "N", "N", "N", "N", "Ga", "Ga", "Ga", "Ga", "Ga", "Ga", "Ga", "N", "N", "N", "N", "N", "N", "N", "Ga", "Ga", "Ga", "Ga", "Ga", "Ga", "Ga", "Ga", "N", "Ga", "N", "N", "N", "Ga", "N", "N", "N", "Ga", "Ga", "Ga", "Ga", "N", "N", "N", "N", "Zr", "N", "Zr", "Zr", "N", "Cr", "Cr", "Zr", "Zr", "Zr", "N", "N", "Cr", "Cr", "Cr", "Cr", "Cr", "Cr", "Cr", "Cr", "Cr", "Zr", "Zr", "Zr", "Cr", "Cr", "Cr", "Zr", "Zr", "Zr", "Cr", "Cr", "Cr", "Cr", "Cr", "Cr", "Cr", "Cr", "Cr", "Zr", "Zr", "Zr", "Cr", "Cr", "Cr", "Zr", "Zr", "Zr"], "cartesian_positions_angstrom": [[-3.596, 1.52, -14.797], [-2.738, 3.872, -14.804], [-5.976, 1.093, -14.742], [-4.358, 5.685, -14.782], [-4.368, -0.712, -14.719], [-1.988, 6.214, -14.733], [-1.077, 2.044, -14.668], [-7.585, 2.91, -14.571], [-5.114, -3.064, -14.584], [-5.109, 3.118, -13.016], [-2.337, 2.647, -12.996], [-2.298, -0.159, -12.963], [-6.55, -0.911, -12.859], [-7.661, 1.593, -12.651], [-3.968, -2.354, -12.732], [-3.078, 5.229, -12.35], [-6.281, -3.833, -11.595], [-1.47, 3.084, -11.174], [-1.624, 7.995, -10.914], [-4.634, -2.638, -10.959], [-3.074, -0.053, -10.787], [-4.949, 2.836, -10.762], [-6.318, 0.005, -10.749], [-3.115, 1.954, -10.346], [-3.168, 5.435, -10.284], [-4.721, -0.879, -10.11], [-6.391, 1.801, -10.039], [-4.882, 4.613, -9.964], [-1.572, -0.961, -9.954], [-1.442, 4.626, -9.932], [-3.183, 1.865, -8.169], [-4.754, -0.918, -8.146], [-6.38, 1.825, -8.103], [-6.379, -3.689, -8.129], [-4.825, 4.598, -8.042], [-1.576, -0.902, -8.037], [-1.547, 4.572, -8.025], [-3.186, 5.511, -7.475], [-4.851, -2.773, -7.479], [-6.358, -5.463, -7.469], [-3.18, 0.017, -7.468], [-4.785, 2.754, -7.459], [-1.538, 2.71, -7.461], [-6.339, -0.005, -7.438], [-4.784, -2.751, -5.502], [-6.363, -0.001, -5.496], [-3.188, 0.007, -5.514], [-4.78, 2.756, -5.508], [0.011, -0.003, -5.495], [-1.599, 2.754, -5.494], [-3.185, 5.518, -5.511], [-6.373, -3.683, -4.875], [-1.593, 4.596, -4.879], [-4.773, -0.923, -4.867], [-6.376, 1.841, -4.868], [-1.586, -0.921, -4.884], [-3.186, 1.842, -4.869], [-4.786, 4.607, -4.883], [-6.377, -3.682, -2.917], [-1.594, 4.602, -2.917], [-4.783, -0.92, -2.917], [-6.377, 1.841, -2.917], [-1.594, -0.92, -2.917], [-3.188, 1.841, -2.917], [-4.783, 4.602, -2.917], [-4.783, -2.761, -2.277], [-6.377, 0.0, -2.277], [-3.188, 0.0, -2.277], [-4.783, 2.761, -2.277], [0.0, 0.0, -2.277], [-1.594, 2.761, -2.277], [-3.188, 5.522, -2.277], [-4.783, -2.761, -0.32], [-6.377, 0.0, -0.32], [-3.188, 0.0, -0.32], [-4.783, 2.761, -0.32], [0.0, 0.0, -0.32], [-1.594, 2.761, -0.32], [-3.188, 5.522, -0.32], [-6.377, -3.682, 0.32], [-1.594, 4.602, 0.32], [-4.783, -0.92, 0.32], [-6.377, 1.841, 0.32], [-1.594, -0.92, 0.32], [-3.188, 1.841, 0.32], [-4.783, 4.602, 0.32], [-6.377, -3.682, 2.277], [-1.594, 4.602, 2.277], [-4.783, -0.92, 2.277], [-6.377, 1.841, 2.277], [-1.594, -0.92, 2.277], [-3.188, 1.841, 2.277], [-4.783, 4.602, 2.277], [-4.783, -2.761, 2.917], [-6.377, 0.0, 2.917], [-3.188, 0.0, 2.917], [-4.783, 2.761, 2.917], [0.0, 0.0, 2.917], [-1.594, 2.761, 2.917], [-3.188, 5.522, 2.917], [-4.807, -2.773, 4.877], [-6.404, 0.021, 4.852], [-3.182, -0.01, 4.864], [-4.78, 2.781, 4.899], [-0.012, -0.001, 4.847], [-1.62, 2.75, 4.877], [-3.203, 5.508, 4.892], [-6.413, -3.704, 5.503], [-1.591, 4.589, 5.52], [-4.809, -0.907, 5.438], [-6.393, 1.866, 5.499], [-1.575, -0.932, 5.503], [-3.208, 1.814, 5.534], [-4.809, 4.627, 5.563], [-6.295, 0.168, 8.166], [-4.841, -0.874, 7.34], [-3.193, -0.236, 8.045], [-6.479, -3.724, 7.447], [-1.526, -0.956, 7.449], [-6.399, 1.948, 7.422], [-5.054, -2.622, 8.04], [-1.568, 4.554, 7.472], [-3.247, 1.732, 7.53], [-4.861, 4.694, 7.61], [-1.672, 2.709, 8.112], [-3.102, 5.515, 8.108], [-4.806, 2.782, 8.102], [-0.004, 0.008, 8.233], [-5.498, -2.322, 9.972], [-2.948, 5.32, 10.058], [-1.837, 2.693, 10.069], [-4.673, 2.893, 10.042], [-0.902, 4.639, 10.423], [-3.161, -0.795, 9.963], [-3.307, 1.203, 10.536], [-5.09, 5.078, 10.266], [-7.931, 2.79, 10.178], [-4.664, -1.153, 11.331], [-3.255, 3.716, 11.327], [-6.624, -3.666, 11.29], [-3.01, 7.028, 11.424], [-6.197, 2.116, 11.285], [-7.441, 0.491, 12.107], [-2.04, 0.803, 12.178], [-5.838, -0.334, 13.027], [-4.137, -2.15, 13.19], [-2.675, 2.384, 13.278], [-3.482, 0.098, 13.32], [-1.913, 4.723, 13.306], [-4.209, 4.273, 13.229], [-6.522, 3.888, 13.4], [-0.941, 0.568, 13.655], [-7.49, 1.582, 13.643], [-5.042, 1.953, 14.781], [-6.624, -2.583, 14.766], [-3.476, 6.562, 14.912], [-2.409, 1.052, 15.486], [-5.59, 4.72, 15.425], [-7.216, 0.117, 15.442], [-7.676, 2.92, 16.084], [-2.942, 3.791, 15.937], [-4.547, -0.791, 15.906], [-1.356, 1.987, 17.551], [-4.549, 5.643, 17.536], [-6.127, 1.031, 17.546], [-3.753, 1.498, 17.532], [-5.332, -3.069, 17.537], [-2.178, 6.106, 17.584], [-2.153, -0.338, 17.574], [-5.32, 3.341, 17.547], [-6.947, -1.24, 17.512], [-7.738, 2.881, 19.15], [-2.975, 3.806, 19.119], [-4.534, -0.803, 19.108], [-5.095, 1.959, 19.642], [-6.683, -2.643, 19.597], [-3.474, 6.565, 19.721], [-2.402, 1.046, 20.243], [-5.619, 4.744, 20.224], [-7.236, 0.091, 20.218]]}}], "notes_on_the_results": {"notes": ["in cell 1 one or more of the contact's atoms have at least four N neighbours, as in their nitride, which the mixed layer's thickness can miss; the barrier is that of this reacted interface", "in cell 1 the two interfaces together hold much more N than the semiconductor's formula gives, as the search could add and remove atoms; a real contact with less N to draw on could have another barrier", "in its cell the two crystals have mixed, so the interface isn't abrupt: the barrier there is that of the mixed layer found, and not of the contact's own crystal and face, and the interface energy includes the heat of that reaction, as far as this thin cell and short search let it go", "the search could add or remove atoms at the chemical potentials given, as if from a reservoir, and the interface energy includes what that gained; had the two crystals been their only source, with pure elements left over, the same cells would give 0.28 J/m², or less if those elements reacted in turn"]}, "run_times": ["structure search with the learned potential PET-MAD (180 atoms): 821 s on 16 vCPUs (Intel Xeon).", "r²SCAN relaxation in our DFT code (180 atoms): 318 s on 16 vCPUs (AMD EPYC).", "r²SCAN single point in our DFT code (180 atoms): 2,123 s on 16 vCPUs (AMD EPYC)."]}